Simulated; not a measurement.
{"formula": "MgAu(SeO3)2", "space_group": "C2/m", "property": "refractive index and optical absorption", "method": {"name": "r²SCAN by independent particles, moved to HSE06's gap, without excitons, local fields, phonons or spin–orbit coupling", "program": "dft", "known_error": "We have no test on magnets, and in our tests on 54 other crystals with direct gaps over 1.2 eV, it missed the refractive index measured below the gap by 3% on average."}, "notes": ["The onsets share the error of HSE06's gap. We have no test on such magnets, and in our tests on 44 magnetic insulators of 3d metals HSE06 missed the measured gap by 0.7 eV on average.", "The remaining notes are on the crystal's structure and ground state.", "r²SCAN can choose the wrong magnetic order, or give one to a crystal that really has none."], "caution": "Some of these results are doubtful; see the notes after them.", "values": {"refractive_index_at_long_wavelengths": 2.04, "electronic_permittivity": 4.16, "refractive_index_at_589_nm": 2.47, "refractive_index_at_589_nm_by_polarisation": {"at 14° from a": 1.88, "at 19° from c": 2.18, "along b": 3.15}, "birefringence_at_long_wavelengths": 0.446, "birefringence_at_589_nm": 1.27, "abbe_number": null, "onset_of_direct_absorption_at_1_per_μm_eV": 2.34, "onset_above_band_gap_eV": 0.07, "onset_of_direct_absorption_at_10_per_μm_eV": 2.34, "direct_absorption_at_589_nm_per_μm": 0, "efficiency_of_an_ideal_solar_cell_0.5_μm_thick_by_direct_absorption_percent": 8.3}, "structure": {"cell": {"a": 8.398, "b": 5.426, "c": 6.55, "beta": 95.06}, "sites": [["Mg", "2a", 0, 0, 0], ["Au", "2c", 0, 0, 0.5], ["Se", "4i", 0.3512, 0, 0.2734], ["O", "4i", 0.2414, 0, 0.0545], ["O", "8j", 0.0164, 0.2557, 0.7536]], "relaxed_in": "r²SCAN", "starting_structure": "a calculated one from the Open Quantum Materials Database"}, "ground_state": {"method": "r²SCAN", "program": "dft", "energy_above_hull_meV_per_atom": 103, "magnetic_order": "antiferromagnetic"}, "notes_on_the_results": {"notes": ["Every transition is moved up by 1.29 eV, which makes the least direct gap 2.34 eV, as in HSE06. The band gap in HSE06 is 2.27 eV, and without phonons nothing is absorbed between the two.", "The transition across r²SCAN's least direct gap is weak: its Kane energy 2|p|²/m is 0.33 eV, as a mean over polarisations. No transition at that point up to 3.0 eV higher has a mean Kane energy of 1 eV. But absorption is strong just above that gap, so the transition across the least direct gap doesn't describe the edge.", "Some polarisation reaches 1 per μm at 2.34 eV, but from 2.75 to 3.40 eV none does, and only at 3.70 eV do they all. The first polarisation lies along b and the last at 16° from a, 89° apart. In between, the strongest absorption falls back to 0.00 per μm, at 2.84 eV.", "Up to 9 eV, the mean ε₂, smoothed by 0.1 eV, has peaks of 0.44 at 4.0 eV, 2.3 at 5.7 eV and 4.3 at 8.2 eV.", "The mean index doesn't rise from 656 nm to 486, where it is 2.26 and 0.84, so it has no Abbe number.", "Sunlight (AM1.5G) offers 9.4 mA/cm² above the band gap of 2.27 eV, of which a film 500 nm thick on a mirror, with no reflection at its front, absorbs 4.6 by direct transitions. With only the radiative loss of a perfect absorber with that gap, a film's efficiency would be 8.3%. That is as uncertain as the absorption near the edge.", "The shift exceeds the gap that it corrects, so the strength of the absorption near the edge is uncertain. Where that absorption is strong, the index is uncertain too, even at long wavelengths. In a magnet one shift for all transitions is crude, and those within an ion's own shell, which colour many such crystals, are missing. Local fields, which are strong in a molecule or a molecular ion, would lower the index most along its bonds, and can halve the birefringence. If p, d or f levels of Au form a band edge, spin–orbit coupling mixes them, which can brighten a weak or forbidden transition, though not one that parity forbids, and can shrink the spread between polarisations.", "A weaker band lies below the main absorption, and the onset at 1 per μm may be either's.", "The remaining notes are on the crystal's structure and ground state.", "Without a U, the gap in r²SCAN of a compound with moments on an open d shell can be several times too narrow."]}, "run_times": {"this_property": ["HSE06 single point with band energies (20 atoms, 32 k-points, bands at 2 k-points, spin-polarised): 66 s on 16 vCPUs (AMD EPYC).", "r²SCAN single point with independent-particle optics (20 atoms, 140 k-points, 70-point k-mesh for the optics, 160 bands, k·p interpolation between the k-points, spin-polarised): 60 s on 16 vCPUs (AMD EPYC).", "r²SCAN single point with independent-particle optics (20 atoms, 140 k-points, 1 k-point for the optics, 27 empty bands, spin-polarised): 33 s on 16 vCPUs (AMD EPYC).", "Together these used 42 vCPU-minutes."]}}